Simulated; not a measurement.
{"formula": "CaGe(BO3)2", "space_group": "R-3", "property": "phonon spectrum", "method": {"name": "harmonic phonons by finite displacements in r²SCAN", "program": "The DFT code for the forces and phonopy 4.13 for the interpolation, with our own scripts for the force constants and sums", "known_error": "In our tests of r²SCAN on insulators without moments, the highest optical frequency at Γ, without any longitudinal shift, was typically 1.3% from the measured one (91 crystals) and the entropy at 298 K 1.2% (62), with nine in ten within about 6 and 4%, but one soft polar mode was 30% too low."}, "notes": ["The force constants are from frozen waves at 8 distinct wavevectors, on a superlattice that is at least 15 Å across.", "The LO–TO splitting is from Born charges and ε∞ found by perturbation theory with r²SCAN.", "The optical frequencies at Γ are without the shift of the longitudinal modes.", "The sums over the modes are given whether or not the crystal survives to each temperature, and leave out anharmonicity and thermal expansion.", "An instability between the calculated wavevectors could be missed, as could a weak one to a uniform strain.", "The Debye temperature is that of a Debye spectrum with the same mean frequency, and can lie far from the usual one, which rests on the sound waves.", "The dispersion's lines are in the reciprocal axes of the conventional cell, and run from Γ up to the wave that doubles the primitive cell. A point with * is interpolated, which is least sure for the lowest branches, and can make a real mode imaginary. At ζ = 0 the longitudinal modes have their shift for that direction.", "Wavevectors q are in the reciprocal axes of the conventional cell.", "The remaining notes are on the crystal's structure and ground state.", "The gap in r²SCAN is typically 20 to 30% too narrow, by our tests."], "structure": {"cell": {"a": 4.708, "c": 15.637}, "sites": [["Ca", "3a", 0, 0, 0], ["Ge", "3b", 0, 0, 0.5], ["B", "6c", 0, 0, 0.2335], ["O", "18f", 0.0207, 0.4013, 0.9042]], "relaxed_in": "r²SCAN", "starting_structure": "a calculated one, made by putting other elements into a structure from the Materials Project or the Crystallography Open Database and relaxing it with the learned potential PET-OMat"}, "values": {"has_imaginary_modes": false, "highest_frequency_cm-1": 1413, "optical_frequencies_at_gamma_cm-1": [187, 187, 226, 231, 231, 291, 291, 325, 352, 400, 400, 409, 412, 412, 462, 663, 663, 683, 683, 731, 752, 978, 979, 1241, 1241, 1246, 1246], "highest_longitudinal_frequency_at_gamma_cm-1": 1413, "frequencies_at_zone_boundary_cm-1": {"q = (0, 0, 3/2)": [90, 90, 152, 152, 154, 231, 231, 268, 300, 300, 314, 346, 392, 392, 415, 415, 445, 473, 663, 663, 685, 685, 764, 801, 979, 981, 1233, 1233, 1255, 1255], "q = (0, 1/2, 1)": [110, 137, 175, 191, 210, 230, 249, 286, 286, 292, 331, 353, 381, 406, 434, 450, 456, 462, 634, 648, 671, 683, 741, 744, 966, 973, 1236, 1277, 1292, 1380], "q = (1/2, 0, 1/2)": [123, 146, 183, 193, 206, 222, 267, 273, 288, 305, 312, 347, 386, 397, 420, 444, 458, 459, 632, 650, 675, 688, 740, 742, 966, 971, 1238, 1282, 1303, 1382]}, "dispersion_cm-1": {"(ζ, 0, 0)": {"ζ = 0": [0, 0, 0, 187, 207, 226, 231, 231, 291, 308, 325, 352, 400, 409, 412, 412, 462, 501, 663, 663, 683, 693, 731, 752, 978, 979, 1241, 1241, 1246, 1413], "ζ = 3/4": [103, 113, 153, 176, 195, 226, 244, 259, 291, 311, 328, 350, 389, 397, 419, 432, 448, 473, 647, 666, 671, 684, 746, 765, 972, 974, 1236, 1267, 1275, 1339], "ζ = 3/2": [110, 137, 175, 191, 210, 230, 249, 286, 286, 292, 331, 353, 381, 406, 434, 450, 456, 462, 634, 648, 671, 683, 741, 744, 966, 973, 1236, 1277, 1292, 1380]}, "(ζ, ζ, 0)": {"ζ = 0": [0, 0, 0, 187, 207, 226, 231, 231, 291, 308, 325, 352, 400, 409, 412, 412, 462, 501, 663, 663, 683, 693, 731, 752, 978, 979, 1241, 1241, 1246, 1413], "ζ = 1/3*": [129, 164, 180, 198, 217, 229, 263, 266, 306, 317, 320, 331, 391, 399, 404, 452, 453, 455, 640, 659, 661, 674, 740, 741, 968, 968, 1262, 1279, 1286, 1384], "ζ = 1/2": [110, 137, 175, 191, 210, 230, 249, 286, 286, 292, 331, 353, 381, 406, 434, 450, 456, 462, 634, 648, 671, 683, 741, 744, 966, 973, 1236, 1277, 1292, 1380]}, "(0, 0, ζ)": {"ζ = 0": [0, 0, 0, 187, 187, 231, 231, 291, 291, 294, 325, 353, 400, 400, 412, 412, 459, 462, 663, 663, 683, 683, 752, 810, 979, 981, 1241, 1241, 1246, 1246], "ζ = 3/4*": [58, 58, 102, 172, 172, 231, 231, 286, 296, 296, 320, 349, 394, 394, 415, 415, 451, 469, 662, 662, 684, 684, 757, 807, 978, 981, 1235, 1235, 1252, 1252], "ζ = 3/2": [90, 90, 152, 152, 154, 231, 231, 268, 300, 300, 314, 346, 392, 392, 415, 415, 445, 473, 663, 663, 685, 685, 764, 801, 979, 981, 1233, 1233, 1255, 1255]}}, "density_of_states": {"bin_width_cm-1": 100, "percent_of_modes": [1, 13, 16, 15, 15, 0, 13, 7, 0, 7, 0, 0, 10, 3, 0]}, "mean_frequency_cm-1": 554, "mean_frequency_by_element_cm-1": {"Ca": 212, "Ge": 283, "B": 908, "O": 538}, "debye_temperature_of_the_mean_frequency_K": 1063, "widest_gap_cm-1": 250, "branch_groups": [{"branches": 12, "range_cm-1": [0, 353], "kinetic_energy_percent": {"O": 52, "Ca": 24, "Ge": 19}}, {"branches": 6, "range_cm-1": [381, 501], "kinetic_energy_percent": {"O": 73, "B": 14, "Ge": 11}}, {"branches": 4, "range_cm-1": [631, 693], "kinetic_energy_percent": {"O": 90}}, {"branches": 2, "range_cm-1": [731, 810], "kinetic_energy_percent": {"B": 65, "O": 35}}, {"branches": 2, "range_cm-1": [965, 981], "kinetic_energy_percent": {"O": 99}}, {"branches": 4, "range_cm-1": [1231, 1413], "kinetic_energy_percent": {"B": 73, "O": 27}}], "zero_point_energy_meV_per_atom": 103.0, "vibrational_free_energy_meV_per_atom": {"50 K": 103, "100 K": 102, "200 K": 97, "298 K": 86, "600 K": 24, "1000 K": -108}, "vibrational_entropy_J_per_K_mol_atoms": {"50 K": 0.4, "100 K": 2.4, "200 K": 7.8, "298 K": 13.1, "600 K": 25.9, "1000 K": 37.2}, "isochoric_heat_capacity_J_per_K_mol_atoms": {"50 K": 1.2, "100 K": 4.9, "200 K": 11.2, "298 K": 15.2, "600 K": 20.9, "1000 K": 23.2}, "isochoric_specific_heat_at_298_K_J_per_g_K": 0.659, "mean_on_site_force_constant_N_per_m": {"Ca": 125, "Ge": 439, "B": 627, "O": 361}, "rms_displacement_along_one_axis_at_298_K_Å": {"Ca": 0.079, "Ge": 0.058, "B": 0.067, "O": 0.075}, "rms_displacement_along_one_axis_at_0_K_Å": {"Ca": 0.047, "Ge": 0.033, "B": 0.05, "O": 0.053}, "rms_displacement_by_axis_at_298_K_Å": {"Ca": {"c": 0.073, "perpendicular to c": 0.082}, "Ge": {"c": 0.066, "perpendicular to c": 0.054}, "B": {"c": 0.076, "perpendicular to c": 0.062}, "O": {"c": 0.088, "perpendicular to c": 0.068}}}, "ground_state": {"method": "r²SCAN", "program": "dft", "energy_above_hull_meV_per_atom": 6, "magnetic_order": "none"}, "notes_on_the_results": {"notes": ["The zone's boundary is listed only where a wave doubles the cell. The softest mode there has 49% of its kinetic energy on O, 41% on Ge and 10% on B, and moves the atoms mostly perpendicular to c."]}, "run_times": {"this_property": ["r²SCAN single point, 51 runs: from 7 s (10 atoms, 128 k-points) to 23 s (20 atoms, 64 k-points) on 4 vCPUs (AMD EPYC), summing to 15 min.", "r²SCAN single point, 60 runs (40 atoms, 32 k-points): 7 to 16 s each on 16 vCPUs (AMD EPYC), summing to 12 min.", "r²SCAN DFPT permittivity and Born charges with their ground state (10 atoms, 100 k-points, further k-points of its own for the field's response): 8 s on 4 vCPUs (AMD EPYC 9R45).", "phonopy, phonon spectrum and thermal properties from given force constants (10 atoms): 6 s on 4 vCPUs (AMD EPYC).", "phonopy, phonon density of states from given force constants (10 atoms): 4 s on 4 vCPUs (AMD EPYC).", "phonopy, phonon dispersion from given force constants (10 atoms): 2 s on 4 vCPUs (AMD EPYC).", "Together these used 4.3 vCPU-hours."]}}